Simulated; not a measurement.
{"formula": "Rb2KScF6", "space_group": "I4/m", "property": "Seebeck coefficient against doping and temperature", "of": {"carriers": "holes"}, "method": {"name": "Boltzmann equation at a constant relaxation time, on r²SCAN's bands with spin–orbit coupling", "program": "The DFT code and BoltzTraP2 26.3.1", "known_error": "In our only tests with gaps over 1 eV in r²SCAN, on three oxides and TiCoSb, whose gaps reach 2.2 eV, it fell short of all 14 measured coefficients, typically by a third."}, "notes": ["BoltzTraP2 interpolated the bands from 62 k-points that symmetry leaves distinct, and misses further points near the edges by about 2 meV.", "Each mass is that of one parabolic band with as many holes and the same conductivity or Seebeck coefficient.", "The values without an axis are for grains of all orientations side by side.", "While one sign of carrier conducts, the coefficient depends on how the relaxation time changes with energy, and not on its length. The second set of values has scattering in proportion to the density of states, which in doped crystals missed measurements by more, nearly always falling short, and sometimes had the wrong sign.", "Doping only moves the Fermi level in the static crystal's bands, which is crude at 10²¹ per cm³. Phonon drag and polarons are left out, and whether the crystal can be so doped or so heated isn't calculated.", "The remaining notes are on the crystal's structure and ground state.", "The gap of a halide in r²SCAN is typically 25 to 35% too narrow, by our tests."], "caution": "Some of these results are doubtful; see the notes after them.", "values": {"net_doping_per_cm3": [1e+18, 1e+19, 1e+20, 1e+21], "seebeck_coefficient_microvolt_per_K": {"300 K": [841, 643, 444, 246], "600 K": [911, 713, 514, 317], "900 K": [946, 748, 550, 352]}, "seebeck_coefficient_with_scattering_by_density_of_states_microvolt_per_K": {"300 K": [839, 641, 443, 246], "600 K": [923, 725, 527, 330], "900 K": [960, 761, 563, 365]}, "seebeck_coefficient_by_axis_microvolt_per_K": {"a": {"300 K": [827, 629, 430, 230], "600 K": [894, 696, 497, 300], "900 K": [938, 739, 541, 343]}, "c": {"300 K": [908, 710, 511, 316], "600 K": [956, 757, 559, 360], "900 K": [965, 767, 568, 369]}}, "conductivity_over_relaxation_time_1e18_per_ohm_m_s": {"300 K": [0.00097, 0.0097, 0.097, 0.91], "600 K": [0.00064, 0.0064, 0.064, 0.62], "900 K": [0.00053, 0.0053, 0.053, 0.53]}, "conductivity_over_relaxation_time_by_axis_1e18_per_ohm_m_s": {"a": {"300 K": [0.0012, 0.012, 0.12, 1.1], "600 K": [0.0007, 0.007, 0.069, 0.67], "900 K": [0.00054, 0.0054, 0.054, 0.53]}, "c": {"300 K": [0.00049, 0.0049, 0.049, 0.49], "600 K": [0.00053, 0.0053, 0.053, 0.53], "900 K": [0.00051, 0.0051, 0.051, 0.51]}}, "fermi_level_below_the_valence_band_top_eV": {"300 K": [-0.22, -0.16, -0.1, -0.03], "600 K": [-0.47, -0.35, -0.23, -0.11], "900 K": [-0.73, -0.56, -0.38, -0.2]}, "conductivity_mass_in_electron_masses": {"300 K": [29, 29, 29, 31], "600 K": [44, 44, 44, 45], "900 K": [53, 53, 53, 54]}, "seebeck_mass_in_electron_masses": {"300 K": [15, 15, 15, 14], "600 K": [13, 13, 13, 13], "900 K": [11, 11, 11, 11]}, "highest_power_factor_over_relaxation_time_1e10_W_per_m_K2_s": {"300 K": 5.5, "600 K": 6.3, "900 K": 6.5}, "doping_at_that_power_factor_per_cm3": {"300 K": 1e+21, "600 K": 1e+21, "900 K": 1e+21}, "seebeck_coefficient_at_that_power_factor_microvolt_per_K": {"300 K": 246, "600 K": 317, "900 K": 352}, "gap_of_these_bands_eV": 7.55}, "structure": {"cell": {"a": 6.298, "c": 9.151}, "sites": [["Rb", "4d", 0, 0.5, 0.25], ["K", "2a", 0, 0, 0], ["Sc", "2b", 0, 0, 0.5], ["F", "4e", 0, 0, 0.2789], ["F", "8h", 0.2239, 0.3379, 0]], "relaxed_in": "r²SCAN", "starting_structure": "a measured one from the Crystallography Open Database"}, "ground_state": {"method": "r²SCAN", "program": "dft", "energy_above_hull_meV_per_atom": 0, "magnetic_order": "none"}, "notes_on_the_results": {"notes": ["The holes are so heavy that they may hop rather than move in bands, which the calculation assumes.", "The bands have a gap of 7.55 eV, against a gap of 7.55 eV without spin–orbit coupling.", "Within 0.3 eV of their top, the valence bands have maxima at the zone-boundary point k = (0.5, 0, 0.5) (2 valleys), at Γ (one valley, 0.06 eV lower), at a point near k = (0.24, 0.02, 0) (one valley, 0.10 eV lower), at Γ (one valley, shared by 2 bands, 0.16 eV lower) and further off at other points. Here k is in the reciprocal axes of the conventional cell. Valleys with a barrier of under 15 meV between them count as one.", "The highest power factor is sought among the dopings of 10¹⁷ to 10²¹ per cm³ that give the coefficient the carriers' own sign, and leave the Fermi level within 0.5 eV of the gap. At 300, 600 and 900 K it is still rising at one of those limits."]}, "run_times": {"this_property": ["r²SCAN+SOC single point with band energies, 3 runs (10 atoms, 4×4×4 k-mesh): from 9 s (bands at 15 k-points) to 15 s (bands at 51 k-points) on 16 vCPUs (AMD EPYC), summing to 34 s.", "BoltzTraP2, band interpolation and Boltzmann transport (10 atoms, 17 bands, 62 irreducible k-points): 8 s on 4 vCPUs (AMD EPYC).", "BoltzTraP2, band interpolation and search for valleys (10 atoms, 17 bands, 62 irreducible k-points): 3 s on 4 vCPUs (AMD EPYC).", "Together these used 9.8 vCPU-minutes."]}}